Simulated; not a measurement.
{"material": "amorphous Ta₉₀Ti₁₀ oxide", "family": "optical oxide films and glasses", "design": {"base": "Ta", "second": "Ti", "second_percent": 10, "third": null, "third_percent": 0, "fourth": null, "fourth_percent": 0}, "nominal_atomic_percent": {"O": 71.01, "Ta": 26.09, "Ti": 2.9}, "method": "One cell of this glass, which learned potentials quenched from the melt and DFT then relaxed. One cell's values scatter about the glass's. Springs kept the hot anions from pairing. So fast a quench leaves more disorder than a real glass has, and the composition may really crystallise or unmix. VASP then calculated the cells in r²SCAN+rVV10 at one k-point, without spin. A cell counts as relaxed if no force is over 0.15 eV/Å. A learned potential proposes how the ions follow a strain or a field, and directions in which it slides are pinned. That can leave one cell's modulus a fifth too high. The moduli are Voigt's averages, an upper bound. Neighbours are counted within 1.32 times the cation's usual distance to its three nearest anions, and their means are over the cations. The mean bond length averages each kind of bond's median. The formation energy is from the elements' crystals and molecules, whose runs had their own cutoff and k-meshes, with no correction. The electrons' responses are plain r²SCAN's. The spectrum is of independent electrons on a finer mesh, with the empty bands raised by HSE06's shift. Tauc's line is fitted where α is 30,000 to 200,000 per cm, and no gap is given where it ends well below the cells' lowest transitions. The index is at 633 nm, from ε∞ in a finite field, with that spectrum's dispersion.", "check_against_measurements": {"summary": "Against measurements on dense films and bulk glasses of oxides and oxynitrides, this method's mean error, and its root-mean-square error in a change, were: density 1% low and 5% (45 cases); Young's modulus 18% low and 21% (29 cases); index 1% high and 3% (34 cases); dielectric constant κ 3% low and 37% (76 cases); Tauc gap 13% low and 23% (31 cases, and 1 with no value). Over amorphous materials of all sorts, they were 1% high and 2% for 50 bond lengths, and 1% high and 13% for 53 coordination numbers. No formation energy or thermal conductivity was compared.", "properties": {"density": {"bar": "met", "least_change_taken_as_resolved": "12%"}, "Young's modulus": {"bar": "missed, with an error in a change of 21% (23% among films), against a bar of 11% and 64% for predicting no change", "least_change_taken_as_resolved": "26%"}, "refractive index": {"bar": "missed, with an error in a change of 4.1% among films, against a bar of 3.5% and 19% for predicting no change", "least_change_taken_as_resolved": "7%"}, "dielectric constant κ": {"bar": "missed, with an error in a change of 37% (45% among films), against a bar of 15% and 90% for predicting no change", "least_change_taken_as_resolved": "57%"}, "Tauc gap": {"bar": "missed, with an error in a change of 23%, against a bar of 9% and 39% for predicting no change", "least_change_taken_as_resolved": "26%"}, "mean bond length": {"bar": "missed, with an error in a change of 2.7% among films, against a bar of 2% and 22% for predicting no change", "least_change_taken_as_resolved": "4%"}, "mean coordination number": {"bar": "missed, with an error in a change of 13% (15% among films), against a bar of 10% and 69% for predicting no change", "least_change_taken_as_resolved": "17%"}}}, "atoms_in_the_cell": {"O": 71, "Ta": 26, "Ti": 3}, "density_g_per_cm3": 7.078, "youngs_modulus_gpa": 77.759, "mean_coordination": 5.517, "mean_bond_length_angstrom": 1.951, "formation_energy_ev_per_atom": -3.034, "bulk_modulus_gpa": 49.909, "shear_modulus_gpa": 31.346, "failures": [], "structure_from_the_learned_potential": {"cubic_cell_side_angstrom": 11.222, "positions_angstrom": {"O": [[2.605, 2.501, 9.089], [6.231, 4.327, 6.933], [8.384, 8.439, 3.971], [4.122, 0.643, 0.491], [6.632, 0.816, 10.894], [8.896, 11.077, 4.379], [10.995, 10.514, 5.825], [10.507, 1.12, 1.023], [3.844, 2.455, 6.747], [0.567, 5.783, 5.892], [1.176, 0.368, 9.387], [10.697, 3.199, 10.116], [6.432, 7.104, 8.153], [9.059, 6.663, 2.156], [0.318, 7.905, 1.614], [1.53, 10.506, 0.87], [9.984, 0.525, 9.399], [8.479, 5.782, 4.814], [2.687, 10.899, 5.324], [9.825, 2.124, 3.751], [7.824, 5.619, 10.503], [5.942, 7.773, 2.811], [9.489, 0.839, 6.933], [4.42, 5.409, 8.75], [4.95, 3.296, 10.212], [9.482, 9.628, 7.502], [0.26, 0.123, 3.18], [6.556, 1.971, 7.808], [1.563, 3.407, 5.319], [7.745, 1.076, 2.053], [2.191, 9.304, 3.344], [3.052, 7.651, 8.101], [10.853, 8.813, 4.135], [2.907, 6.982, 1.591], [7.362, 9.396, 5.962], [5.274, 0.838, 5.236], [6.063, 6.82, 5.561], [0.85, 5.342, 2.015], [5.3, 2.592, 1.987], [7.44, 2.284, 5.272], [1.728, 7.898, 10.766], [0.647, 7.155, 8.23], [9.457, 5.987, 7.856], [3.156, 10.026, 9.704], [3.672, 5.794, 6.158], [9.193, 4.012, 1.396], [0.784, 1.465, 7.193], [10.672, 5.757, 10.809], [5.038, 5.519, 1.489], [4.0, 9.157, 1.199], [7.046, 4.607, 2.99], [8.738, 8.11, 9.626], [10.548, 4.771, 3.976], [5.538, 10.823, 2.699], [1.734, 1.708, 0.198], [1.444, 9.846, 7.353], [9.897, 7.688, 6.2], [3.12, 0.791, 2.993], [1.932, 7.92, 5.673], [5.179, 3.644, 4.705], [11.155, 9.282, 9.188], [4.686, 0.941, 9.151], [5.868, 7.755, 11.022], [7.905, 3.066, 10.151], [9.363, 9.918, 1.858], [1.104, 2.695, 2.594], [3.177, 4.526, 3.256], [1.994, 4.595, 7.87], [9.729, 3.635, 6.348], [2.323, 4.99, 10.792], [4.847, 9.249, 4.771]], "Ta": [[10.065, 7.857, 8.179], [1.519, 0.869, 2.055], [4.831, 7.39, 1.383], [9.43, 0.586, 2.625], [2.048, 2.83, 7.056], [2.039, 6.408, 6.928], [5.723, 2.5, 6.191], [1.335, 4.221, 3.532], [6.479, 8.313, 4.639], [2.173, 8.858, 1.531], [11.015, 11.043, 7.885], [9.923, 8.314, 2.563], [4.26, 10.969, 4.209], [7.177, 7.163, 9.83], [1.897, 8.834, 9.013], [3.151, 0.705, 10.075], [9.238, 9.518, 5.491], [5.831, 0.892, 1.358], [9.214, 2.01, 5.55], [5.308, 5.853, 7.132], [9.193, 4.231, 10.818], [5.194, 4.19, 2.914], [1.082, 6.155, 0.372], [11.175, 1.451, 10.517], [1.349, 9.592, 5.17], [9.888, 5.52, 5.978]], "Ti": [[6.249, 2.108, 9.606], [3.429, 4.126, 9.613], [8.863, 5.08, 3.043]]}}, "structure_relaxed_by_dft": {"cubic_cell_side_angstrom": 11.197, "positions_angstrom": {"O": [[2.595, 2.476, 9.058], [6.234, 4.325, 6.979], [8.347, 8.443, 3.964], [4.122, 0.622, 0.491], [6.622, 0.779, 10.862], [8.899, 11.099, 4.403], [10.964, 10.503, 5.817], [10.506, 1.153, 1.033], [3.86, 2.469, 6.741], [0.594, 5.747, 5.799], [1.179, 0.344, 9.38], [10.685, 3.206, 10.047], [6.395, 7.114, 8.188], [9.001, 6.657, 2.137], [0.309, 7.894, 1.611], [1.507, 10.507, 0.849], [9.955, 0.503, 9.422], [8.432, 5.736, 4.789], [2.665, 10.932, 5.32], [9.804, 2.16, 3.717], [7.783, 5.598, 10.459], [5.861, 7.707, 2.877], [9.461, 0.828, 6.97], [4.375, 5.386, 8.749], [4.93, 3.254, 10.192], [9.473, 9.579, 7.501], [0.262, 0.132, 3.183], [6.575, 1.929, 7.779], [1.559, 3.354, 5.297], [7.727, 1.071, 2.049], [2.193, 9.318, 3.336], [3.079, 7.618, 8.045], [10.819, 8.796, 4.133], [2.871, 6.971, 1.603], [7.351, 9.421, 5.972], [5.269, 0.869, 5.206], [6.081, 6.829, 5.607], [0.836, 5.339, 2.01], [5.271, 2.567, 2.001], [7.446, 2.304, 5.252], [1.739, 7.894, 10.741], [0.683, 7.119, 8.193], [9.472, 5.934, 7.845], [3.172, 9.99, 9.672], [3.693, 5.766, 6.118], [9.183, 4.005, 1.359], [0.771, 1.431, 7.188], [10.632, 5.774, 10.761], [4.993, 5.479, 1.42], [3.989, 9.138, 1.171], [6.996, 4.622, 2.923], [8.768, 8.094, 9.63], [10.505, 4.765, 3.957], [5.529, 10.765, 2.7], [1.755, 1.744, 0.194], [1.444, 9.814, 7.324], [9.857, 7.64, 6.183], [3.121, 0.812, 2.975], [1.935, 7.904, 5.636], [5.211, 3.682, 4.696], [11.154, 9.239, 9.173], [4.686, 0.906, 9.104], [5.941, 7.793, 11.107], [7.889, 3.038, 10.114], [9.339, 9.913, 1.856], [1.09, 2.711, 2.604], [3.152, 4.529, 3.262], [1.985, 4.568, 7.828], [9.743, 3.598, 6.316], [2.296, 4.98, 10.772], [4.809, 9.246, 4.824]], "Ta": [[10.057, 7.8, 8.173], [1.514, 0.905, 2.039], [4.808, 7.361, 1.404], [9.431, 0.606, 2.623], [2.048, 2.797, 7.038], [2.052, 6.38, 6.872], [5.736, 2.525, 6.182], [1.284, 4.241, 3.556], [6.449, 8.326, 4.669], [2.161, 8.86, 1.51], [10.98, 11.006, 7.892], [9.88, 8.295, 2.557], [4.244, 10.963, 4.203], [7.178, 7.191, 9.85], [1.916, 8.8, 8.969], [3.159, 0.693, 10.052], [9.228, 9.492, 5.496], [5.836, 0.875, 1.366], [9.207, 1.955, 5.534], [5.299, 5.86, 7.151], [9.173, 4.234, 10.752], [5.119, 4.187, 2.891], [1.067, 6.166, 0.373], [11.166, 1.464, 10.49], [1.35, 9.593, 5.155], [9.872, 5.483, 5.928]], "Ti": [[6.249, 2.072, 9.575], [3.409, 4.1, 9.607], [8.783, 5.052, 2.999]]}}, "run_times": ["melt and quench on the learned potential PET-MAD-S 1.6 (with VASP's single points, to correct its pressure), 6 runs (100 atoms): 4,305 to 9,550 s each on 4 vCPUs (AMD EPYC, Intel Xeon).", "r²SCAN+rVV10 relaxation in VASP, 6 runs (100 atoms): 669 to 3,731 s each on 16 vCPUs (AMD EPYC, Intel Xeon).", "r²SCAN response to a field in VASP, 4 runs (100 atoms): 1,489 to 3,689 s each on 16 vCPUs (AMD EPYC, Intel Xeon).", "r²SCAN+rVV10 force constants in VASP, 4 runs (100 atoms): 542 to 1,099 s each on 16 vCPUs (AMD EPYC, Intel Xeon).", "r²SCAN+rVV10 elastic constants in VASP, 6 runs (100 atoms): 961 to 2,087 s each on 16 vCPUs (AMD EPYC, Intel Xeon).", "HSE06 levels in VASP, 4 runs (100 atoms): 225 to 354 s each on 16 vCPUs (AMD EPYC, Intel Xeon).", "r²SCAN optical spectrum in VASP, 4 runs (100 atoms): 628 to 964 s each on 16 vCPUs (AMD EPYC, Intel Xeon)."]}